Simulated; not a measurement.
{"material": "amorphous Al₁O₀.₆N₀.₆ on Si", "family": "amorphous insulators on silicon, germanium and other cubic channels", "design": {"channel": "Si", "host": "Al", "guest": null, "share": 0.1, "nitrogen": 0.5}, "what": "band alignment of amorphous Al₁O₀.₆N₀.₆ and Si(001), as the mean of 10 stacks", "method": "A stack is periodic, with two abrupt interfaces on Si(001), and has no native oxide, interlayer or hydrogen. No fixed charge is added. The insulator has just enough extra anions to take the electrons of the faces' cut bonds. The insulator was melted and quenched between the faces by the learned potential PET-MAD, with every mass set to 25 u, under restraints that keep the channel whole, its back bonds free of anions, the anions apart and the film unpolarised. Then r²SCAN relaxed it for up to about eight steps at one k-point, with the channel's inner planes held, and lined up the two sides by the potentials at their atoms. The insulator's edges are medians over 6 cells of the glass alone, which PET-MAD quenched and r²SCAN relaxed. They are from PBE0 with 1/ε∞ of exact exchange, in one snapshot of PET-MAD's zero-point and 300 K vibrations. The channel's edges are HSE06's at r²SCAN's lattice, with the valence edge raised as spin–orbit coupling raises r²SCAN's. The code is our DFT code, but for the channel's lattice and spin–orbit shift and the glass's ε∞, which are VASP's. VASP is version 6.6.1, in our patched build r9 for the channel, and our patched build r10 for the permittivity. Stacks and cells of the glass are tested by their structures, with limits of our own, and those that fail are left out of the means. A stack fails if no chain of bonds leads through its insulator, if it holds a molecule of N₂, or if it partly crystallised. A cell of the glass fails for either of the last two reasons, and also counts as partly crystallised if neighbouring cations' bond-order vectors q₆ overlap by over 0.5 on average. One with a bond between two anions is also run in r²SCAN on 2×2×2 k-points, and fails unless it has a gap of at least 0.5 eV there. Any that fail several tests are counted under only one. The method's own check against measurements was made without these tests. PET-MAD gives forces in two ways, as the gradient of its energy and by a quicker direct prediction, which needn't agree with it. The glass alone was quenched with the gradient. The stacks, and the glasses in the method's own check against measurements, were quenched with the direct forces. On average, the middles of the stacks' films are 93% as dense as the glass. In 3 of the 10 stacks that count, the potential bends inside the channel as if that had lost electrons to the film. The optical permittivity is from r²SCAN in VASP.", "check_against_measurements": {"summary": "This method failed its check, against internal photoemission from one group on 12 channels and photoemission from seven groups on silicon. Between channels, a change in the insulator's conduction edge over the channel's valence edge was 0.68 eV off (root mean square), where 0.5 was allowed and predicting no change gives 0.70. A change of insulator was 0.69 eV off for electrons, against 0.64, and 0.87 for holes, against 0.92. Without silica, both were about twice as far off as predicting no change. Against internal photoemission, the conduction edges of insulators other than silica lay 0.5 eV too low on silicon, on average, and 0.5 eV too high on germanium. Barriers for holes were 0.7 eV too high on average, and Al₂O₃'s and HfO₂'s on silicon 0.9 to 2.3 eV too high. Nine of the alloy channels weren't compared, SiGe among them. The channel's gap, which the barrier for electrons subtracts, is unchecked, as are the density, the permittivity and the bonds.", "properties": {}}, "caveats": ["The potential feels no long-range field, and it sets where the ions near the interface end up, and so the interface's dipole. Melting eight pairs again in r²SCAN moved their mean barriers by up to 0.7 eV, and the standard errors leave that out.", "A stack has a gap if r²SCAN gives it over 0.3 eV at its one k-point. The others are averaged in, and the mean is unsound if they are the majority.", "By our own rule, a cell is partly crystallised if its cations' strongest Bragg peak is over half a perfect crystal's. Glassy ones have 0.15 to 0.4 of it, and some lie between.", "The hybrid's gaps of these glasses can miss those of real films by about 2 eV either way. Silica's is 9.9 eV against a measured 8.9 (Afanas'ev and Stesmans, 2000)."], "why_null": "On silicon, melts by this potential put the conduction edges of Al₂O₃, AlN and ZrO₂ 0.9 to 1.7 eV below those from internal photoemission, so such melts' barriers are left null where the cations are mostly Al or mostly Zr.", "against_photoemission": "This very pair wasn't compared. In the check's Al₂O₃ on Si, the insulator's conduction edge over the channel's valence edge is 1.37 eV below the median of 4 series of measurements (whose values span 0.6 eV), and the barrier for holes is 1.87 eV above the median of 6 series of measurements (whose values span 1.0 eV). In the check's AlN on Si, the insulator's conduction edge over the channel's valence edge is 1.70 eV below one group's measured value, and the barrier for holes is 0.53 eV below what follows from that group's gap of the insulator. Nitrogen moves the valence edge, and this design may miss by another amount.", "percent_of_stacks_with_a_gap": 70.0, "channel_gap_ev": 1.117, "values": {"electron_barrier_ev": null, "hole_barrier_ev": null, "insulator_gap_ev": 4.998, "density_g_cm3": 3.007, "optical_permittivity": 3.534}, "standard_errors_of_sampling": {"electron_barrier_ev": null, "hole_barrier_ev": null, "insulator_gap_ev": 0.116, "density_g_cm3": 0.029, "optical_permittivity": 0.027}, "standard_deviation_between_stacks_ev": 0.752, "with_the_glass_edges_from": {"r2scan": {"electron_barrier_ev": null, "hole_barrier_ev": null}, "hse06": {"electron_barrier_ev": null, "hole_barrier_ev": null}, "dielectric_dependent_pbe0_at_rest": {"electron_barrier_ev": null, "hole_barrier_ev": null}}, "tests_of_the_structures": {"stacks": {"calculated": 10, "passed": 10}, "cells_of_the_glass": {"calculated": 6, "passed": 6}}, "definitions": "The barrier for holes is the channel's valence edge less the insulator's, and that for electrons is the insulator's conduction edge less the channel's. By our own rule, the glass's valence edge passes over one filled level for every 20 anions, which in oxides usually puts it 0.2 to 0.7 eV under the highest, and with nitrogen can put it further. Its conduction edge passes over up to as many empty levels that are spread over fewer than ten atoms.", "run_times": ["r²SCAN and HSE06 on the channel's crystal in our DFT code (8 atoms): 26 s on 16 vCPUs (Intel Xeon).", "melt and quench of the insulator on the channel with PET-MAD, 10 runs (257 atoms): 627 to 2,092 s each on 16 vCPUs (AMD EPYC, Intel Xeon).", "r²SCAN relaxation of the stack in our DFT code, 10 runs (257 atoms): 96 to 181 s each on 16 vCPUs (AMD EPYC, Intel Xeon).", "melt, quench and vibrations of the glass with PET-MAD, on its energy's gradient, 6 runs (132 atoms): 3,663 to 5,017 s each on 4 vCPUs (Intel Xeon).", "r²SCAN relaxation of the glass in our DFT code, 6 runs (132 atoms): 74 to 415 s each on 16 vCPUs (AMD EPYC, Intel Xeon).", "levels of the glass in our DFT code, once with HSE06 and twice with dielectric-dependent PBE0, 6 runs (132 atoms): 124 to 283 s each on 16 vCPUs (AMD EPYC)."]}